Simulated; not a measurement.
{"property": "adsorption energy", "adsorbate": "EtCOOH", "adsorbate_name": "propionic acid", "adsorbate_formula": "C3H6O2", "surface": "bare NiAl(110)", "series": ["Adsorption of the carboxylic acids, RCOOH, on bare NiAl(110), changing the group R", "Adsorption of ethyl compounds, EtX, on bare NiAl(110), changing the head group X", "Adsorption of EtCOOH on bare silicides and aluminides, changing the compound"], "definition": "The energy of the slab with one adsorbate, less those of the relaxed clean slab and the free adsorbate, so that a negative one means binding. It has no zero-point, thermal or spin–orbit term.", "method": "Plane-wave PAW DFT, with a dipole correction and Gaussian smearing of 0.2 eV, extrapolated to none. r²SCAN+rVV10 relaxed the slabs at a cutoff of 570 eV with a shifted 2×2 mesh, and their energies are single points with a Γ-centred 3×3 mesh. rev-vdW-DF2 and vdW-DF2 each relaxed the lowest structure and its references again, with no search of its own (so a looser form may be lower in it) and with the slab scaled to its own lattice, at 510 eV (570 for vdW-DF2). The free adsorbate is in a box, at Γ with 0.01 eV of smearing, relaxed from a conformer that the learned potential OrbMol chose. The DFT code's cutoffs are the middle of a smooth edge, and its single points have its search for lower electronic states. The slab's runs have no spin.", "slab": "The slab was cut from the bulk crystal, with 4 atomic layers. The lowest 2 are held at the bulk's places. Its cell has 32 Ni and 32 Al, and one adsorbate on one side, which is 1.08 per nm².", "search": "The learned potential PET-MAD with D3 and another learned potential proposed poses from 240 starts and 48 further moves. DFT took a few steps in 10 trials, and went on to relax 4. The search was for the whole molecule, and didn't look for its reactions, whose products may lie much lower. Starts were put in contact, so a barrier may lie between the gas and a structure here.", "known_errors": "Against 16 measured energies of NH₃ and small organic molecules on Cu, Ag, Au and Pt, r²SCAN+rVV10 failed our check. It missed them by 0.22 eV on average (31% of their mean), always binding too strongly, and changes between like cases by 0.22 eV (42%). The other methods' errors in the energies were 11% in rev-vdW-DF2, 34% in vdW-DF2 and 55% in RPBE (4 cases). Against the RPA on its own structures, on Cu, Ru, Mo and TiN, r²SCAN+rVV10 bound molecules more strongly by 0.42 eV on average (44%, in 38 cases), and atoms and radicals by 0.45 eV (12%, in 17). rev-vdW-DF2 did so by 21% and 13%. In 70 random cases, two searches that were at least as thorough as this one differed by over 0.05 eV in five (by up to 1.2 eV, or about 50%), and in a sixth only one of them found a minimum with the molecule whole. So a lower structure is missed in a few per cent or more. In 25 cases, 1.3 to 2 times the area moved the energy by 0.02 eV on average (1%), and 0.19 at most. On ten metallic faces two more held layers moved CO's and O's energies by 0.06 eV on average (2%), and by 0.13 at most.", "adsorption_energy_eV": {"r²SCAN+rVV10": -1.01, "rev-vdW-DF2": -0.9, "vdW-DF2": -0.63}, "agreement": "The 3 functionals agree on the sign. They span 0.38 eV, or 38% of r²SCAN+rVV10's value.", "log10_of_the_desorption_rate_per_s": {"about": "Only an estimate, which takes the binding energy for the barrier. Its prefactor of 1e16 per second is assumed, and could be off by two or three powers of ten. Each 0.1 eV of error in the energy is about another, and r²SCAN+rVV10 mostly binds too strongly, so the true rate is probably higher, and may lie outside the range. A reaction may come first.", "150 °C": {"r²SCAN+rVV10": 4, "range_over_the_functionals": [4, 8]}, "300 °C": {"r²SCAN+rVV10": 7, "range_over_the_functionals": [7, 10]}}, "in_r²SCAN+rVV10": {"geometry": {"about": "A bond here is a distance within 0.4 Å of the sum of two covalent radii, or 0.3 Å with H.", "binding": "1 of its O is bonded to 1 Al of the surface.", "bonds_to_the_surface": {"adsorbate O (which had bonds to 1 C) to surface Al": {"ang": [1.92], "bond_index_ICOBI": [0.39]}}, "height_of_its_lowest_O_over_the_outermost_Al_and_Ni_ang": 2.2, "its_most_changed_bonds_free_and_adsorbed_ang": {"C–O": [[1.356, 1.302], [1.204, 1.241]], "O–H": [[0.968, 1.009]]}, "largest_move_in_the_slab_but_for_H_ang": {"Al": 0.19}, "shortest_distance_to_its_periodic_images_ang": 6.18}, "parts_of_the_energy_eV": {"straining_the_slab": 0.09, "straining_the_adsorbate": 0.17, "between_its_periodic_images_without_the_slab": 0.0, "joining_the_two_in_those_shapes": -1.27}, "rVV10's_term_within_the_whole_eV": -0.27, "bader_charges_e": {"net_on_the_adsorbate's_atoms": -0.17, "at_its_closest_bonds_before_and_after": {"adsorbate O (which had bonds to 1 C)": [-1.23, -1.39], "surface Al": [1.51, 1.86]}}, "dipole_of_the_free_adsorbate_debye": 1.65, "work_function_clean_and_covered_eV": [4.87, 3.61], "other_relaxed_structures": [{"binding": "2 of its O are each bonded to 1 Al of the surface; 1 of its C is bonded to 1 Ni of the surface.", "closest_bonds": ["adsorbate O (which had bonds to 1 C) to surface Al, 1.80 Å", "adsorbate C (which had bonds to 1 C and 2 O) to surface Ni, 1.98 Å"], "energy_from_the_same_zero_eV": -0.93}], "structure": {"about": "In Å, from the slab's nearest atom, with z along the outward normal.", "cell_ang": [[11.43, 0.0, 0.0], [-5.715, 8.082, 0.0], [0.0, 0.0, 27.0]], "adsorbate": ["C -1.16 0.78 4.35", "C -0.11 -0.31 4.27", "C 0.33 -0.61 2.88", "O -0.12 0.04 1.92", "O 1.18 -1.59 2.76", "H -1.44 0.96 5.39", "H -0.80 1.71 3.92", "H -2.06 0.49 3.80", "H 0.80 -0.05 4.83", "H -0.45 -1.26 4.71", "H 1.40 -1.76 1.79"], "nearest_atoms_of_the_slab": ["Al 0.00 0.00 0.00", "Ni 1.44 -2.02 -0.41", "Al 2.86 0.00 -0.22", "Al 0.00 -4.03 -0.20", "Ni -1.45 2.03 -0.41", "Al 2.85 -4.04 -0.19", "Ni -1.45 -2.02 -0.41", "Ni 1.43 2.02 -0.41", "Al -2.88 0.00 -0.21", "Ni 4.28 -2.02 -0.39"]}}, "as_the_other_functionals_relaxed_it": {"rev-vdW-DF2": {"lattice_longer_by_percent": 0.8, "bond_from_its_O_to_Al_ang": 1.94}, "vdW-DF2": {"lattice_longer_by_percent": 2.8, "bond_from_its_O_to_Al_ang": 2.0}}, "orbital_levels_from_the_vacuum_eV": {"about": "An empty level within 1.2 eV of the vacuum is left out.", "r²SCAN+rVV10": {"free_adsorbate": {"highest_filled": -6.78}}}, "runs_below": "They are those on the slab with its adsorbate, and any that ran out of memory. The references' had like inputs, and are left out with their warnings. The first steps were stopped after six on purpose, which the DFT code can call a failure.", "run_times": ["relaxations with a learned potential, and not DFT (75 atoms): 32 s on one shared H100.", "search for poses with the learned potential PET-MAD-S 1.6.0 and D3 (75 atoms): 1,030 s on 16 vCPUs (AMD EPYC).", "r²SCAN+rVV10 first steps from several poses in the DFT code, 3 runs (75 atoms): 338 to 575 s each on 8 vCPUs (AMD EPYC, Intel Xeon).", "r²SCAN+rVV10 relaxation, 4 runs (75 atoms): 179 to 369 s each on 8 vCPUs (AMD EPYC, Intel Xeon).", "r²SCAN+rVV10 single point, 2 runs (75 atoms): 349 to 695 s each on 8 vCPUs (AMD EPYC, Intel Xeon).", "rev-vdW-DF2 relaxation (75 atoms): 170 s on 8 vCPUs (AMD EPYC).", "rev-vdW-DF2 single point (75 atoms): 71 s on 8 vCPUs (AMD EPYC).", "vdW-DF2 relaxation (75 atoms): 333 s on 8 vCPUs (AMD EPYC).", "vdW-DF2 single point (75 atoms): 71 s on 8 vCPUs (AMD EPYC)."]}